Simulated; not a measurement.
{"formula": "AgHgSbSe2", "space_group": "P2_1/m", "property": "spin–orbit splittings at the band edges", "method": {"name": "r²SCAN with spin–orbit coupling", "program": "dft", "known_error": "In our tests on 11 semiconductors with no atom heavier than tellurium, r²SCAN's split-off energies were typically 5% under the measured ones (in Carrier and Wei, arXiv:cond-mat/0403409), while its gaps are usually too narrow, and its spin splittings have had only one test against measurement (Sakano et al., arXiv:1205.3005)."}, "notes": ["The bands, and so the gap, were made self-consistent with spin–orbit coupling, with no atom moved.", "The crystal has an inversion, which with time reversal keeps every level twofold, so no band's spins are split.", "Coordinates of k are in the reciprocal axes of the conventional cell.", "The remaining notes are on the crystal's structure and ground state.", "r²SCAN+rVV10 puts Cu's and Ag's filled d levels too high, so such a compound's gap is typically 0.6 to 1.1 eV too narrow, and can close."], "caution": "The crystal's structure or ground state is in some doubt; see the notes after the results.", "values": {"r²SCAN_gap_without_the_coupling_eV": 0.29, "r²SCAN_gap_with_the_coupling_eV": 0.22, "valence_top_at": "zone-boundary point k = (0, 0, 0.5)", "conduction_bottom_at": "near k = (0, 0.35, 0)", "valence_spin_splitting_meV": 0, "valence_spin_splitting_coefficient_α_eV_Å": 0, "conduction_spin_splitting_meV": 0, "conduction_spin_splitting_coefficient_α_eV_Å": 0}, "structure": {"cell": {"a": 5.651, "b": 5.695, "c": 8.904, "beta": 97.4}, "sites": [["Ag", "2e", 0.074, 0.25, 0.1286], ["Hg", "2e", 0.5443, 0.25, 0.0712], ["Sb", "2e", 0.2049, 0.25, 0.6331], ["Se", "2e", 0.8761, 0.25, 0.3958], ["Se", "2e", 0.9081, 0.25, 0.8275]], "relaxed_in": "r²SCAN+rVV10", "starting_structure": "a calculated one from the Alexandria database"}, "ground_state": {"method": "r²SCAN+rVV10", "program": "dft", "energy_above_hull_meV_per_atom": 128, "magnetic_order": "none"}, "notes_on_the_results": {"notes": ["Without the coupling, neither edge is a threefold level that lies clear of the other bands, so no split-off energy is given.", "The remaining notes are on the crystal's structure and ground state.", "Started from a learned potential's guess instead, DFT relaxes the crystal into another form, with space group P2_1/m and 24.63 Å³ per atom, which is 86 meV per atom lower, and which the energy above the hull doesn't count."]}, "run_times": {"this_property": ["r²SCAN single point, 2 runs (10 atoms): 13 s (36 k-points) and 26 s (140 k-points) on 4 vCPUs (AMD EPYC).", "r²SCAN single point with band energies, 3 runs (10 atoms, 90 k-points): from 22 s (bands at 160 k-points) to 43 s (bands at 83 k-points) on 4 vCPUs, summing to 90 s.", "r²SCAN+SOC single point with band energies (10 atoms, 60 k-points, with a search for the band edges over many further k-points): 25 s on 16 vCPUs (AMD EPYC).", "Together these used 15 vCPU-minutes."]}}